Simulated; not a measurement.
{"formula": "BaSrNiRh", "space_group": "R3m", "property": "magnetic moments under pressure", "method": {"name": "r²SCAN+rVV10, from cells of slightly less and more volume with the shape and atoms relaxed, at 0 K", "program": "dft", "known_error": "In our tests of r²SCAN on three strongly magnetic metals, the net moment's fall with pressure was within 12% of the measured one in two of them, but three times too small in YFe₂, and in 29 crystals whose d ln m/d ln V was 1 or more, another meta-GGA found no magnetic order in half, and typically differed by a factor of two in the rest."}, "notes": ["Its molecules, chains or layers are only weakly bound to one another, so the modulus, and any slope per GPa, is rough."], "caution": "The crystal's structure or ground state is in some doubt; see the notes after the results.", "structure": {"cell": {"a": 4.221, "c": 24.45}, "sites": [["Ba", "3a", 0, 0, 0], ["Sr", "3a", 0, 0, 0.1627], ["Ni", "3a", 0, 0, 0.7513], ["Rh", "3a", 0, 0, 0.4169]], "relaxed_in": "r²SCAN+rVV10", "starting_structure": "a calculated one from the Alexandria database"}, "values": {"log_moment_slope_with_log_volume": -2.89, "hydrostatic_bulk_modulus_GPa": 20.1}, "ground_state": {"method": "r²SCAN+rVV10", "program": "dft", "energy_above_hull_meV_per_atom": 7, "magnetic_order": "ferromagnetic", "kind_of_order_is_decided_in_this_method": false}, "notes_on_the_results": {"notes": ["With 2% less and more volume (steps of 0.02 in ln V), and the shape and atoms relaxed, in the same magnetic order, the pressure changes by +0.43 and −0.38 GPa, which is a bulk modulus of 20.1 GPa. Each 1% of volume changes a by 0.15% and c by 0.70%.", "The integral of the spin density's size, which is 0.18 μB per atom, changes by +5.22% when squeezed and by −6.32% when stretched, so d ln m/d ln V is −2.89. The net moment changes by +0.032 and −0.039 μB per formula unit.", "The remaining notes are on the crystal's structure and ground state.", "The magnetic order is undecided, since a rougher run with opposed spins, which are slight within the atomic spheres, ended near or below parallel spins and wasn't followed up. DFT often gives a metal weak moments that the real one lacks, so this one's may not be real."]}, "run_times": {"this_property": ["r²SCAN+rVV10 relaxation in a fixed cell, 6 runs (4 atoms, 2,048 k-points, spin-polarised): from 42 s (3 steps) to 1.9 min (4 steps) on 16 vCPUs, summing to 7.2 min."]}}